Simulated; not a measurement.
{"formula": "ScSeO4", "space_group": "Pc", "property": "Bader charges", "method": {"name": "r²SCAN, with Bader's analysis of the density", "program": "our DFT code", "known_error": "In our tests on over 100 crystals, our DFT code's and VASP's mean charges of an element differed by 0.01 e in the median, and by about 0.3 e at most, in perchlorates, where our DFT code's match a calculation with all the electrons."}, "notes": ["Sites are numbered by element in the order of the structure's list, and are given only where an element's atoms differ by 0.05 e or more.", "A Bader charge is not an oxidation state: in a salt it's usually smaller, and in an alloy it also counts how the atoms share the space.", "Our own script averages the atoms' charges, and gives any maximum of the density on a bond between two like atoms of a non-metal or metalloid to those atoms.", "The remaining notes are on the crystal's structure and ground state.", "The gap in r²SCAN is typically 20 to 30% too narrow, by our tests."], "structure": {"cell": {"a": 5.208, "b": 9.926, "c": 7.445, "beta": 118.58}, "sites": [["Sc", "2a", 0, 0.1622, 0], ["Sc", "2a", 0.3485, 0.3279, 0.7593], ["Se", "2a", 0.4859, 0.0722, 0.5124], ["Se", "2a", 0.8479, 0.4141, 0.2664], ["O", "2a", -0.0009, 0.307, 0.4549], ["O", "2a", 0.0689, 0.4608, 0.8045], ["O", "2a", 0.246, 0.1877, 0.8805], ["O", "2a", 0.3445, 0.1587, 0.2919], ["O", "2a", 0.532, 0.4692, 0.229], ["O", "2a", 0.6233, 0.2039, 0.6926], ["O", "2a", 0.789, 0.333, 0.0521], ["O", "2a", 0.7976, 0.0096, 0.5273]], "relaxed_in": "r²SCAN", "starting_structure": "a calculated one from the Alexandria database"}, "values": {"mean_charges_e": {"Sc": 2.13, "Se": 2.58, "O": -1.18}, "charges_of_unlike_sites_e": {"Se1": 2.11, "Se2": 3.06, "O1": -1.13, "O2": -1.17, "O3": -1.22, "O4": -1.18, "O5": -1.13, "O6": -1.22, "O7": -1.21, "O8": -1.19}, "mean_basin_volumes_Å3": {"Sc": 9.2, "Se": 11.4, "O": 16.0}}, "ground_state": {"method": "r²SCAN", "program": "our DFT code", "energy_above_hull_meV_per_atom": 109, "magnetic_order": "none"}, "run_times": {"this_property": ["Our DFT code, r²SCAN single point with Bader charges (24 atoms, 120 k-points): 16 s on 16 vCPUs (AMD EPYC)."]}}